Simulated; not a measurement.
{"material": "amorphous SiO₂/largely crystalline HfO₂ with an oxide layer of 50% Ba and 50% Tl", "family": "dipole layers between amorphous silica and largely crystalline hafnia", "design": {"dopant": "Tl", "codopant": "Ba", "share": 50}, "added_cations_1e14_per_cm2": {"Ba": 3.63, "Tl": 3.63}, "method": "Learned potentials made this structure. NEP89 quenched the two films, and PET-MAD relaxed them, and then, with every mass set to 25 u, melted the middle of the stack at 5000 K, held it at 3200 K for 4.5 ps, cooled it to 1400 K in 9 ps and then to 100 K, and relaxed it. r²SCAN at 500 eV (PAW, Γ point, dipole correction) then relaxed it for up to 12 steps, towards 0.12 eV/Å. Atoms tagged 0 stayed where the potentials put them, and those tagged 2 moved as one body. The undoped stacks' and crystalline oxides' values were calculated beforehand in the DFT code, with the same PAW files. A threshold shift is the vacuum step of a blank, which is the same stack with a layer of HfO₂, less this stack's.", "check_against_measurements": "This method missed its check: for six elements, differences between mean shifts were 0.32 V off, where 0.25 was allowed and predicting no change gives 0.44. That supports a large change's direction, and not its size. The other quantities are unchecked. No measured shift was compared for Ba. No measured shift was compared for Tl.", "limits": "There is no silicon channel, gate metal or fixed charge, and the layer was put at the interface by hand. The potentials have no explicit long-range electrostatics. PET-MAD's energies favour large dipoles more than r²SCAN's do, so it probably exaggerates differences between layers. The slab's free faces can set its gap. The melt's height is fixed by an assumed volume for each oxide, which the added thickness mostly repeats.", "note": "This is one small glass. Its step scatters from glass to glass by 0.6 to 1.2 V, depending on the layer, so only the mean of many is a prediction. A state's shares are as the DFT code divides it among the atoms, and another division would give other shares.", "zero_of_the_shifts": "The blank only adds HfO₂ to HfO₂, which should shift nothing, yet its vacuum step lies 0.26 ± 0.05 V from that of the stack with no layer, for an unknown cause. So the zero of these shifts is unsure by about that much, and those from the blank were mostly more negative than the measured ones.", "threshold_shift_of_all_cells_V": {"mean": -1.198, "standard_error": 0.087, "cells": 123, "mean_from_the_stack_with_no_layer": -0.944}, "r2SCAN": {"vacuum_step_hafnia_less_silica_eV": -0.282, "slab_gap_eV": 2.732, "highest_filled_state_shares": {"Si": 0.0, "O": 0.69, "Hf": 0.03, "Tl": 0.26, "Ba": 0.01}, "lowest_empty_state_shares": {"Si": 0.03, "O": 0.3, "Hf": 0.01, "Tl": 0.62, "Ba": 0.05}, "threshold_shift_V": -1.262, "largest_force_left_eV_per_angstrom": 0.152, "dopants": {"Ba": {"effective_coordination_number": 5.39, "oxygen_bond_angstrom": 2.704, "share_of_its_oxygens_on_Si": 0.16, "share_of_its_oxygens_on_Hf": 0.84}, "Tl": {"effective_coordination_number": 2.69, "oxygen_bond_angstrom": 2.529, "share_of_its_oxygens_on_Si": 0.56, "share_of_its_oxygens_on_Hf": 0.44}}, "Si_O_Si_bridges": 46, "oxygens_on_one_Si": 4, "O_O_bonds": 0}, "structure_from_the_learned_potentials": {"cell_angstrom": [10.5, 10.5, 29.0], "elements": "Si O Si Si Si O O O O Si O O Si O O O O O Si O O Si O O Si Si O Si O Si O O O O Si O O Si O Si O O O Si Si O Si Si Si O Si O O O Si O O O O O O O O Si O O O O O Si O O Hf O Hf O O O O O O Hf O O O Hf Hf O Hf O O Hf Hf Hf O O Hf O Hf O O Hf Hf Hf O Hf O O O Hf O O Hf Hf Hf O O O O O O Hf O O Hf O O O O O O O O O O Hf O O Hf Hf O O O O O O Tl O O Ba O Ba O Tl Tl Ba Tl Ba", "tags": "00001001110001000001110011011001110110111000011011000011100110111100100022121212221221212222211121112112212222112212212112211122222111111211111111111111111111", "positions_angstrom": [[8.664, 9.329, 6.092], [10.185, 8.838, 6.031], [7.684, 6.596, 5.945], [7.259, 2.282, 8.371], [8.854, 8.381, 10.95], [2.057, 10.131, 6.013], [5.978, 1.662, 7.577], [2.72, 5.334, 10.935], [4.314, 7.214, 11.842], [2.792, 2.374, 8.943], [9.453, 3.037, 5.098], [3.985, 9.291, 7.488], [4.941, 5.082, 6.118], [10.254, 0.243, 9.417], [10.035, 4.465, 7.347], [1.264, 8.725, 8.077], [8.048, 9.364, 7.612], [1.68, 3.224, 8.144], [7.469, 8.053, 8.412], [3.481, 9.631, 12.482], [3.583, 7.271, 9.294], [1.929, 9.79, 12.08], [6.226, 5.941, 5.602], [8.746, 0.332, 5.482], [5.284, 4.348, 9.016], [3.928, 6.313, 10.558], [8.416, 2.32, 7.256], [9.056, 0.794, 10.436], [4.187, 3.171, 9.172], [5.539, 1.998, 6.032], [4.389, 0.881, 5.761], [0.582, 6.053, 12.318], [10.219, 8.202, 10.088], [7.792, 1.349, 9.569], [3.386, 0.126, 6.802], [2.268, 1.959, 10.395], [0.462, 4.894, 9.83], [2.026, 5.938, 5.966], [8.552, 9.94, 11.217], [4.767, 8.82, 11.826], [6.773, 3.703, 8.982], [6.88, 1.986, 5.109], [7.811, 8.13, 5.344], [4.512, 8.522, 8.79], [0.859, 4.606, 8.261], [9.408, 1.789, 11.626], [2.154, 2.211, 12.003], [1.22, 8.806, 6.455], [1.199, 4.968, 11.291], [5.208, 5.344, 10.286], [9.922, 4.499, 5.718], [8.8, 5.603, 5.323], [1.813, 5.718, 7.567], [5.887, 7.891, 8.271], [10.495, 7.38, 13.101], [1.145, 3.546, 12.116], [6.008, 8.923, 12.779], [4.932, 5.23, 7.722], [3.539, 5.602, 5.5], [1.873, 9.588, 10.472], [1.425, 0.788, 12.527], [0.9, 5.006, 5.202], [4.835, 9.31, 10.222], [0.653, 9.359, 9.438], [7.704, 7.824, 9.987], [9.024, 7.616, 12.358], [4.967, 3.49, 5.808], [1.839, 7.519, 5.713], [10.248, 7.2, 14.645], [8.409, 1.913, 5.685], [7.998, 6.759, 7.56], [3.024, 1.074, 8.046], [6.246, 5.299, 22.376], [7.358, 3.549, 22.085], [4.005, 10.28, 19.862], [10.079, 0.046, 21.888], [10.457, 0.315, 17.636], [7.688, 1.8, 23.899], [0.381, 3.073, 18.003], [4.88, 1.796, 23.851], [10.078, 3.542, 21.884], [3.582, 0.046, 23.474], [9.341, 2.368, 15.257], [2.11, 0.045, 22.082], [7.36, 0.051, 22.086], [1.943, 6.812, 19.299], [0.994, 1.796, 22.365], [5.997, 9.048, 20.283], [0.996, 8.796, 22.367], [2.438, 8.797, 23.897], [2.437, 1.799, 23.891], [8.834, 3.546, 23.472], [0.996, 5.295, 22.366], [9.792, 3.429, 19.717], [0.799, 1.867, 20.251], [8.438, 3.541, 17.975], [6.247, 8.8, 22.374], [5.402, 6.631, 17.74], [9.311, 7.238, 19.904], [0.905, 5.358, 20.245], [4.83, 0.049, 21.892], [5.31, 7.121, 19.696], [4.01, 5.296, 17.204], [8.833, 0.048, 23.474], [7.69, 5.297, 23.902], [2.092, 1.944, 18.365], [10.132, 1.797, 23.844], [4.88, 5.298, 23.85], [2.108, 7.046, 22.084], [6.244, 1.799, 22.375], [8.818, 5.22, 19.771], [7.942, 5.98, 16.458], [3.582, 7.045, 23.476], [3.58, 3.546, 23.475], [0.021, 10.465, 19.669], [10.077, 7.045, 21.884], [4.88, 8.796, 23.847], [3.692, 5.58, 19.603], [2.437, 5.296, 23.896], [3.528, 8.227, 19.591], [6.208, 1.844, 20.258], [8.836, 7.047, 23.475], [7.69, 8.803, 23.901], [5.238, 0.097, 18.393], [4.65, 3.621, 19.746], [3.275, 3.552, 18.033], [4.829, 7.047, 21.891], [10.132, 5.294, 23.841], [4.829, 3.546, 21.892], [2.109, 3.548, 22.079], [10.132, 8.792, 23.843], [7.461, 7.192, 19.036], [0.72, 8.547, 20.275], [2.774, 1.224, 16.683], [3.579, 1.862, 19.872], [7.128, 0.282, 19.327], [10.416, 7.117, 18.288], [7.358, 7.05, 22.091], [9.181, 1.848, 17.137], [7.314, 5.268, 18.197], [4.531, 5.069, 15.37], [8.77, 9.346, 19.518], [6.092, 5.237, 20.264], [2.115, 10.434, 19.06], [7.59, 0.603, 17.331], [2.28, 6.298, 17.394], [2.024, 9.513, 16.532], [3.534, 2.421, 12.733], [8.906, 1.518, 19.552], [8.769, 8.481, 16.766], [5.694, 3.962, 18.009], [0.003, 5.188, 16.27], [0.957, 8.693, 12.793], [8.964, 3.62, 13.004], [5.527, 1.533, 12.006], [5.117, 1.895, 16.392], [9.462, 0.332, 13.769], [6.128, 6.45, 14.168]]}, "structure_after_r2SCAN": {"cell_angstrom": [10.5, 10.5, 29.0], "elements": "Si O Si Si Si O O O O Si O O Si O O O O O Si O O Si O O Si Si O Si O Si O O O O Si O O Si O Si O O O Si Si O Si Si Si O Si O O O Si O O O O O O O O Si O O O O O Si O O Hf O Hf O O O O O O Hf O O O Hf Hf O Hf O O Hf Hf Hf O O Hf O Hf O O Hf Hf Hf O Hf O O O Hf O O Hf Hf Hf O O O O O O Hf O O Hf O O O O O O O O O O Hf O O Hf Hf O O O O O O Tl O O Ba O Ba O Tl Tl Ba Tl Ba", "tags": "00001001110001000001110011011001110110111000011011000011100110111100100022121212221221212222211121112112212222112212212112211122222111111211111111111111111111", "positions_angstrom": [[8.664, 9.329, 6.092], [10.185, 8.838, 6.031], [7.684, 6.596, 5.945], [7.259, 2.282, 8.371], [8.87, 8.484, 10.919], [2.057, 10.131, 6.013], [5.978, 1.662, 7.577], [2.748, 5.556, 11.13], [4.589, 7.35, 11.776], [2.804, 2.379, 8.938], [9.453, 3.037, 5.098], [3.985, 9.291, 7.488], [4.941, 5.082, 6.118], [10.269, 0.298, 9.288], [10.035, 4.465, 7.347], [1.264, 8.725, 8.077], [8.048, 9.364, 7.612], [1.68, 3.224, 8.144], [7.469, 8.053, 8.412], [3.484, 9.615, 12.432], [3.599, 7.291, 9.334], [1.957, 9.833, 12.0], [6.226, 5.941, 5.602], [8.746, 0.332, 5.482], [5.283, 4.352, 9.015], [4.006, 6.379, 10.614], [8.416, 2.32, 7.256], [9.131, 0.882, 10.348], [4.192, 3.182, 9.13], [5.539, 1.998, 6.032], [4.389, 0.881, 5.761], [0.472, 6.024, 12.362], [10.218, 8.275, 10.046], [7.772, 1.339, 9.555], [3.386, 0.126, 6.802], [2.344, 1.986, 10.404], [0.574, 4.903, 9.855], [2.026, 5.938, 5.966], [8.659, 10.054, 11.189], [4.82, 8.99, 11.728], [6.777, 3.712, 8.961], [6.88, 1.986, 5.109], [7.811, 8.13, 5.344], [4.512, 8.522, 8.79], [0.859, 4.606, 8.261], [9.538, 1.964, 11.425], [2.3, 2.231, 12.015], [1.22, 8.806, 6.455], [1.252, 5.006, 11.358], [5.202, 5.33, 10.293], [9.922, 4.499, 5.718], [8.8, 5.603, 5.323], [1.813, 5.718, 7.567], [5.887, 7.891, 8.271], [10.478, 7.467, 13.018], [1.349, 3.585, 12.153], [6.055, 9.398, 12.608], [4.932, 5.23, 7.722], [3.539, 5.602, 5.5], [1.898, 9.703, 10.388], [1.506, 0.826, 12.502], [0.9, 5.006, 5.202], [4.825, 9.432, 10.129], [0.661, 9.42, 9.398], [7.695, 7.924, 9.987], [9.006, 7.698, 12.301], [4.967, 3.49, 5.808], [1.839, 7.519, 5.713], [10.237, 7.486, 14.563], [8.409, 1.913, 5.685], [7.998, 6.759, 7.56], [3.024, 1.074, 8.046], [5.884, 5.503, 21.746], [6.996, 3.754, 21.456], [3.626, 10.465, 19.258], [9.718, 0.251, 21.258], [10.054, 0.478, 17.02], [7.327, 2.004, 23.27], [0.036, 3.246, 17.423], [4.518, 2.001, 23.222], [9.716, 3.746, 21.254], [3.22, 0.251, 22.845], [8.997, 2.672, 14.748], [1.748, 0.25, 21.453], [6.998, 0.256, 21.456], [1.544, 7.01, 18.706], [0.633, 2.001, 21.735], [5.608, 9.254, 19.644], [0.634, 9.001, 21.737], [2.076, 9.002, 23.267], [2.075, 2.003, 23.261], [8.472, 3.751, 22.843], [0.634, 5.5, 21.736], [9.468, 3.678, 19.134], [0.427, 2.055, 19.635], [8.128, 3.778, 17.424], [5.885, 9.005, 21.744], [5.015, 6.836, 17.034], [8.885, 7.477, 19.316], [0.56, 5.481, 19.609], [4.468, 0.254, 21.262], [4.924, 7.322, 19.036], [3.58, 5.453, 16.706], [8.472, 0.253, 22.844], [7.329, 5.502, 23.272], [1.725, 2.122, 17.772], [9.77, 2.002, 23.214], [4.519, 5.502, 23.22], [1.747, 7.251, 21.454], [5.882, 2.004, 21.745], [8.449, 5.447, 19.229], [7.61, 6.126, 15.905], [3.221, 7.25, 22.846], [3.218, 3.751, 22.845], [-0.36, 10.665, 19.053], [9.715, 7.25, 21.254], [4.518, 9.0, 23.217], [3.346, 5.804, 18.938], [2.075, 5.501, 23.266], [3.144, 8.42, 18.936], [5.836, 2.094, 19.609], [8.474, 7.251, 22.845], [7.328, 9.007, 23.271], [4.824, 0.332, 17.78], [4.371, 3.69, 19.129], [2.954, 3.679, 17.471], [4.467, 7.251, 21.261], [9.77, 5.499, 23.211], [4.467, 3.751, 21.262], [1.747, 3.753, 21.449], [9.77, 8.996, 23.213], [7.063, 7.404, 18.401], [0.346, 8.761, 19.655], [2.248, 1.495, 15.997], [3.191, 2.019, 19.319], [6.726, 0.482, 18.675], [10.025, 7.294, 17.74], [6.996, 7.254, 21.461], [8.789, 2.037, 16.619], [6.959, 5.436, 17.669], [4.094, 5.026, 14.887], [8.373, 9.561, 18.908], [5.731, 5.442, 19.624], [1.743, 10.619, 18.405], [7.228, 0.782, 16.72], [1.87, 6.469, 16.811], [1.847, 9.671, 15.996], [3.705, 2.304, 12.732], [8.536, 1.722, 18.908], [8.465, 8.704, 16.187], [5.365, 4.142, 17.398], [-0.34, 5.272, 15.786], [0.994, 8.689, 12.602], [8.516, 3.776, 12.602], [5.936, 1.415, 12.064], [4.5, 2.285, 15.467], [9.656, 0.596, 13.672], [5.79, 6.671, 14.262]]}, "run_times": ["melt and quench of 2 cells with the learned potential PET-MAD, 64 runs (158 atoms): 1,939 to 5,186 s each on 4 vCPUs (AMD EPYC, Intel Xeon).", "r²SCAN relaxation, 123 runs (158 atoms): 122 to 1,612 s each on 16 vCPUs (AMD EPYC, Intel Xeon).", "HSE06 single point, 4 runs (158 atoms): 371 to 1,193 s each on 16 vCPUs (AMD EPYC, Intel Xeon)."]}